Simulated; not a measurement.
{"formula": "ZrNbP", "space_group": "Pnma", "property": "optical response and colour of a metal", "method": {"name": "r²SCAN", "program": "dft", "known_error": "In our tests on 21 metals, its reflectance near 633 nm missed the measured one by 4 percentage points in the median, but by 19 to 28 in copper, TiN and AuAl₂, and in an earlier test by 38 in VN."}, "notes": ["The spectrum is that of independent particles, without local fields or spin–orbit coupling. The free electrons' damping isn't calculated, but taken as 0.1 eV. The transitions between bands are smeared by 0.1 eV, and their lifetimes, which would smooth peaks and dips, are left out.", "A reflectance is a flat surface's at normal incidence, and the colour is that of its mirror reflection in daylight. They and ε are means over polarisations. The film is free-standing and has that mean ε, and the sunlight is AM1.5G. The sphere is far smaller than the wavelength, and a value for a range is a mean over photon energy.", "The lowest plasmon is taken as the first energy at which ε₁ rises through zero with an ε₂ under 2, or under 5 if that zero is sharp. The strongest peak of energy loss can lie far higher. Over 8 eV ε₁ often grazes zero, so the plasmon can be many eV wide, and another zero could have counted. Its energy hasn't been tested against measurement."], "structure": {"cell": {"a": 6.893, "b": 3.576, "c": 8.32}, "sites": [["Zr", "4c", 0.0358, 0.25, 0.1686], ["Nb", "4c", 0.1382, 0.25, 0.5597], ["P", "4c", 0.2605, 0.25, 0.858]], "relaxed_in": "r²SCAN", "starting_structure": "a measured one from the Crystallography Open Database"}, "values": {"unscreened_plasma_energy_of_free_electrons_eV": 3.28, "least_unscreened_plasma_energy_over_polarisations_eV": 3.0, "polarisation_of_plasmon_and_onset": "along c", "lowest_plasmon_eV": 19.69, "interband_onset_eV": null, "reflectance_percent": {"450 nm": 51, "550 nm": 55, "633 nm": 55, "650 nm": 55}, "permittivity_at_633_nm": {"ε1": 3.6, "ε2": 24}, "interband_ε2": {"0.5 eV": 61, "0.75 eV": 42, "1 eV": 34, "1.25 eV": 28, "1.5 eV": 26, "2 eV": 24, "3 eV": 14, "5 eV": 12}, "colour_CIELAB": {"L*": 79, "a*": -1, "b*": 4, "C*": 4}, "sunlight_absorbed_by_an_opaque_piece_percent": 44, "daylight_through_a_10_nm_film_percent": 20, "width_of_hyperbolic_range_eV": 0.0, "absorption_of_a_small_sphere_in_water_um2_per_um3": {"400 to 700 nm": 13, "700 to 1350 nm": 4.6}, "mean_interband_ε2_from_800_to_2500_nm": 36}, "ground_state": {"method": "r²SCAN", "program": "dft", "energy_above_hull_meV_per_atom": 0, "magnetic_order": "none"}, "notes_on_the_results": {"notes": ["The free electrons' plasma energy is 3.28 eV (3.4 along a, 3.0 along b and 3.4 along c). The plasmon is given for light polarised along c, where the crystal conducts best. That polarisation's ε₁ first rises through zero at 0.75 eV, but with an ε₂ of 43 that is too damped to count as a plasmon. The lowest zero that is sharp, or has little loss, is the plasmon at 19.69 eV.", "For light polarised along c, the ε₂ of the transitions between bands is already over 1 at 0.3 eV, the lowest energy that is looked at, so no onset is given. A clear window, in which it stays under 1 just above the plasmon, is looked for only where the plasmon lies under 5 eV.", "At 633 nm, depending on the polarisation, it reflects 55% along a, 56% along b and 53% along c, a contrast of 3 points.", "The absorption of a small sphere of it in water has no strong, clear peak between 0.5 and 5 eV, but rises to 42 μm² per μm³ by 5 eV. The sphere's plasmon needs ε₁ near −3.5 and a small ε₂.", "From 5.82 eV to 7.04 eV, ε₁ is negative for one polarisation and positive for another, and that is the widest of several such stretches. But to count as hyperbolic it has to be larger in size than ε₂ in both, and no such range is 0.05 eV wide. Within that stretch it comes nearest at 6.16 eV, where ε is −0.74 + 8.9i along a, −1.7 + 7.5i along b and 1.6 + 8.2i along c."]}, "run_times": {"this_property": ["r²SCAN single point with independent-particle optics (12 atoms, 288 k-points, 101 empty bands): 20 min on 4 vCPUs (AMD EPYC)."]}}